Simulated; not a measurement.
{"formula": "Cm2SiO4(CO3)", "space_group": "P-1", "property": "band gap", "method": {"name": "HSE06, without phonons or spin–orbit coupling, but for the values that name the coupling", "program": "dft", "known_error": "We have no test on such magnets, and in our tests on four magnetic dioxides of actinides HSE06 missed the measured gap by 0.3 eV on average."}, "notes": ["That is with the moments along c, and is only an estimate, since a magnet's band edges may be other states in the two methods.", "Coordinates of k are in the reciprocal axes of the conventional cell.", "The remaining notes are on the crystal's structure and ground state.", "Nearly all the compounds of Cm from which the hull is built are copies of like elements' compounds, so a missing competing phase is likelier than usual.", "r²SCAN can choose the wrong magnetic order, or give one to a crystal that really has none."], "structure": {"cell": {"a": 6.616, "b": 6.666, "c": 6.86, "alpha": 94.15, "beta": 117.44, "gamma": 91.56}, "sites": [["Cm", "2i", 0.2195, 0.3591, 0.2944], ["Cm", "2i", 0.247, 0.0945, 0.7939], ["Si", "2i", 0.2487, 0.8499, 0.2703], ["C", "2i", 0.317, 0.5947, 0.7668], ["O", "2i", -0.0071, 0.2728, 0.9073], ["O", "2i", 0.174, 0.7249, 0.7528], ["O", "2i", 0.1661, 0.0213, 0.4012], ["O", "2i", 0.238, 0.4185, 0.6611], ["O", "2i", 0.4007, 0.6867, 0.4298], ["O", "2i", 0.3759, 0.9679, 0.1534], ["O", "2i", 0.4682, 0.3624, 0.1194]], "relaxed_in": "r²SCAN", "starting_structure": "a guess, made by putting other elements into another crystal's structure, with its cell estimated from like compounds, by learned potentials and a fit to DFT's volumes"}, "values": {"band_gap_eV": 6.38, "gap_type": "indirect, but nearly direct", "valence_top_at": "zone-boundary point k = (0, 0, 0.5)", "conduction_bottom_at": "Γ", "least_direct_gap_eV": 6.4, "least_direct_gap_at": "Γ", "band_gap_with_spin_orbit_eV": 5.73}, "ground_state": {"method": "r²SCAN", "program": "dft", "energy_above_hull_meV_per_atom": 0, "band_gap_eV": 4.35, "band_gap_with_spin_orbit_eV": 3.7, "magnetic_order": "antiferromagnetic"}, "notes_on_the_results": {"notes": ["The gap with spin–orbit coupling is HSE06's, less the 0.65 eV that the coupling takes from the gap in r²SCAN on this structure."]}, "run_times": {"this_property": ["HSE06 single point with band energies (22 atoms, 3×3×3 k-mesh, bands at 7 k-points, spin-polarised): 6.3 min on 16 vCPUs (Intel Xeon)."]}}